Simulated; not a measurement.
{"material": "ScCu on 4H-SiC(000-1)", "family": "contacts to silicon carbide", "design": {"semiconductor": "4H-SiC", "face": "(000-1)", "contact": "ScCu"}, "name": "ScCu on 4H-SiC(000-1)", "semiconductor": "4H-SiC", "semiconductor_face": "(000-1)", "contact": "ScCu", "contact_structure": "relaxed from COD 1523972", "contact_space_group": "Pm-3m", "spin": "none, so any magnetic order is left out", "terminating_element": null, "segregated_element": null, "method": "Periodic cells of alternating semiconductor and contact, each with two interfaces and its own orientation of the contact, which takes the strain. The learned potential PET-MAD chose each cell's endings and arrangement. Our DFT code then relaxed all but the semiconductor's middle in r²SCAN (PAW, 480 eV). A barrier joins r²SCAN's Fermi level to the bulk's HSE06 band edges through the electrostatic potential in that middle, with spin–orbit coupling in the valence edge. It is the named face's, and the interface energy is the mean of that face's and the opposite one's. The interface energy is against the bulk semiconductor and the strained contact, whose strain energy is the learned potential's, at the chemical potentials given, which are in the middle of any range that is left free, and against the pure element for any added atoms. That with no reservoir has each cell at the potentials that favour it least, of those that the two crystals allow. A relaxation has settled once its forces are under 0.12 eV/Å and the next step promises under 0.03 eV, or once they are under 0.35 eV/Å and two steps have gained under 0.03 eV.", "check_against_measurements": {"summary": "This method failed its comparison with measurements on such contacts. Against 8 published barriers of cleanly laid or reacted contacts on bare 6H-SiC, it was 0.39 eV off (root mean square), and 0.18 eV too high on average. Seven more, on oxygen-covered 3C-SiC, were 0.71 eV too low. Over all 15, the difference between two contacts was 0.51 eV off, which is worse than the 0.41 eV of predicting none, and had the right sign in only 12 of 23 pairs that differ by 0.2 eV or more. Most compounds, and interface energies, are unchecked. The calculated gaps are 0.11 to 0.14 eV under the measured ones in Hara's thesis (Kyoto University). So these values are this method's, and aren't known to be a real contact's.", "properties": {}}, "notes": ["on this polar face the barrier is rough, as the potential's slope in the semiconductor's middle is followed in a straight line to the face", "every interface is clean and at 0 K; the search lets the outer 3 to 4 Å of each crystal mix, which for a reactive metal can take up most or all of the contact, as that may be only 11 Å thick", "the search is short and can miss the lowest arrangement, and the barriers have no image lowering or band bending", "the k-mesh is shifted to leave out the zone's centre, so states at a band's very edge aren't sampled; a negative barrier means that the Fermi level lies in the band, and its size is rough", "VASP supplied the band edges' small steps from the k-mesh to the true extrema, and the spin–orbit shift", "the search could add or remove outer atoms, so the element that meets the contact needn't be the one that usually ends this face"], "electron_barrier_eV": 1.59, "hole_barrier_eV": 1.54, "hse06_band_gap_eV": 3.14, "interface_energy_J_per_m2": 1.23, "interface_energy_with_no_reservoir_J_per_m2": 1.45, "values_are": "means over the cells", "cells_without_a_result": 0, "barrier_standard_error_eV": 0.37, "barrier_standard_error_is": "from these cells' scatter", "chemical_potentials_against_the_elements_eV": {"Si": -0.36, "C": -0.36, "Sc": -0.29, "Cu": -0.29}, "cells": [{"contact_face": "(110)", "contact_strains_percent": [3.9, -6.9], "area_angstrom2": 57.4, "formula": "C63Cu19Sc25Si65", "electron_barrier_eV": 1.19, "hole_barrier_eV": 1.95, "interface_energy_J_per_m2": 0.9, "rough_electron_barrier_at_the_opposite_face_eV": 1.28, "k_mesh": [6, 4, 1], "largest_force_eV_per_angstrom": 0.078, "relaxation_settled": true, "thickest_mixed_layer_angstrom": 0.4, "contact_atoms": 44, "contact_atoms_over_3.6_angstrom_from_the_semiconductors": 26, "structure_from_the_learned_potential": {"lattice_angstrom": [[4.614, 2.664, 0.0], [-7.689, 7.991, 0.0], [1.101, -2.231, 36.65]], "species": ["Cu", "Cu", "Cu", "Sc", "Sc", "Sc", "Cu", "Sc", "Cu", "Sc", "Sc", "Sc", "Si", "Sc", "Sc", "Cu", "Si", "Si", "Si", "Si", "Si", "Si", "Si", "C", "C", "C", "C", "C", "C", "C", "Si", "Si", "Si", "Si", "Si", "Si", "Si", "C", "C", "C", "C", "C", "C", "C", "Si", "Si", "Si", "Si", "Si", "Si", "Si", "C", "C", "C", "C", "C", "C", "C", "Si", "Si", "Si", "Si", "Si", "Si", "Si", "C", "C", "C", "C", "C", "C", "C", "Si", "Si", "Si", "Si", "Si", "Si", "Si", "C", "C", "C", "C", "C", "C", "C", "Si", "Si", "Si", "Si", "Si", "Si", "Si", "C", "C", "C", "C", "C", "C", "C", "Si", "Si", "Si", "Si", "Si", "Si", "Si", "C", "C", "C", "C", "C", "C", "C", "Si", "Si", "Si", "Si", "Si", "Si", "Si", "C", "C", "C", "C", "C", "C", "C", "Si", "Si", "Si", "Si", "Si", "Si", "Si", "C", "C", "C", "C", "C", "C", "C", "Sc", "Sc", "Sc", "Sc", "Si", "Cu", "Sc", "Cu", "Sc", "Sc", "Cu", "Sc", "Cu", "Cu", "Sc", "Sc", "Sc", "Sc", "Cu", "Cu", "Cu", "Cu", "Sc", "Sc", "Sc", "Sc", "Cu", "Cu", "Cu", "Cu"], "cartesian_positions_angstrom": [[-2.315, 7.051, -15.335], [-5.486, 8.864, -15.268], [0.448, 5.948, -15.269], [-1.586, 4.31, -15.196], [1.707, 3.572, -15.16], [-3.034, 9.856, -15.097], [-0.345, 1.854, -14.752], [-4.703, 5.854, -14.831], [-3.906, 7.979, -13.476], [-1.665, 6.331, -12.637], [-3.121, 3.531, -12.61], [-6.15, 8.907, -12.568], [-2.081, 9.019, -12.628], [3.215, 3.389, -12.464], [-0.029, 3.548, -12.49], [-4.451, 6.056, -12.095], [-0.027, 5.349, -10.424], [-1.557, 2.639, -10.412], [1.544, 2.646, -10.391], [-4.547, 7.992, -10.398], [-3.09, 5.333, -10.359], [-7.638, 7.952, -10.351], [-1.548, 8.068, -10.331], [-0.013, 3.557, -9.816], [-1.558, 6.26, -9.817], [3.092, 3.529, -9.788], [-3.09, 3.552, -9.801], [-6.113, 8.859, -9.783], [-4.61, 6.237, -9.707], [-3.075, 8.883, -9.686], [-0.001, 3.554, -7.902], [3.081, 3.544, -7.883], [-3.08, 3.552, -7.889], [-6.139, 8.874, -7.87], [-1.544, 6.231, -7.88], [-4.613, 6.224, -7.83], [-3.076, 8.879, -7.82], [-1.539, 4.446, -7.288], [1.539, 4.44, -7.282], [0.003, 1.779, -7.282], [-0.001, 7.1, -7.263], [3.072, 1.779, -7.245], [-6.15, 7.11, -7.233], [-3.073, 7.101, -7.234], [0.001, 1.779, -5.364], [-6.152, 7.109, -5.339], [-4.618, 9.772, -5.347], [0.002, 7.099, -5.353], [-3.071, 7.101, -5.34], [1.54, 4.442, -5.364], [-1.535, 4.44, -5.366], [1.535, 0.894, -4.724], [-4.613, 6.213, -4.725], [-3.078, 8.88, -4.723], [-3.071, 3.553, -4.734], [-1.534, 6.211, -4.727], [3.077, 3.557, -4.731], [0.003, 3.554, -4.737], [1.538, 0.888, -2.832], [-4.614, 6.215, -2.832], [-3.076, 8.879, -2.832], [-3.076, 3.552, -2.832], [-1.538, 6.215, -2.832], [3.076, 3.552, -2.832], [0.0, 3.552, -2.832], [-4.614, 7.991, -2.209], [-3.076, 5.327, -2.209], [-1.538, 7.991, -2.209], [-1.538, 2.664, -2.209], [0.0, 5.327, -2.209], [0.0, 0.0, -2.209], [1.538, 2.664, -2.209], [-4.614, 7.991, -0.315], [-3.076, 5.327, -0.315], [-1.538, 7.991, -0.315], [-1.538, 2.664, -0.315], [0.0, 5.327, -0.315], [0.0, 0.0, -0.315], [1.538, 2.664, -0.315], [1.538, 0.888, 0.315], [-4.614, 6.215, 0.315], [-3.076, 8.879, 0.315], [-3.076, 3.552, 0.315], [-1.538, 6.215, 0.315], [3.076, 3.552, 0.315], [0.0, 3.552, 0.315], [1.538, 0.888, 2.203], [-4.614, 6.215, 2.203], [-3.076, 8.879, 2.203], [-3.076, 3.552, 2.203], [-1.538, 6.215, 2.203], [3.076, 3.552, 2.203], [0.0, 3.552, 2.203], [0.0, 1.776, 2.826], [-6.152, 7.103, 2.826], [-4.614, 9.767, 2.826], [0.0, 7.103, 2.826], [-3.076, 7.103, 2.826], [1.538, 4.44, 2.826], [-1.538, 4.44, 2.826], [0.001, 1.773, 4.717], [-6.152, 7.102, 4.722], [-4.612, 9.765, 4.723], [-0.0, 7.104, 4.717], [-3.076, 7.106, 4.724], [1.536, 4.438, 4.718], [-1.537, 4.441, 4.719], [1.537, 0.887, 5.354], [-4.615, 6.213, 5.354], [-3.074, 8.88, 5.367], [-3.074, 3.551, 5.349], [-1.536, 6.218, 5.355], [3.076, 3.552, 5.353], [-0.002, 3.546, 5.35], [-3.077, 3.55, 7.227], [3.077, 3.547, 7.234], [-4.624, 6.212, 7.238], [0.002, 3.545, 7.23], [1.536, 0.89, 7.239], [-1.531, 6.223, 7.243], [-3.073, 8.875, 7.261], [-3.073, 5.329, 7.842], [0.007, 5.315, 7.846], [-4.626, 7.986, 7.861], [-1.541, 2.659, 7.858], [1.54, 2.667, 7.865], [-0.0, 0.009, 7.872], [-1.532, 7.989, 7.905], [-3.068, 5.361, 9.717], [0.032, 5.305, 9.728], [-1.58, 2.626, 9.741], [-4.639, 7.976, 9.748], [1.544, 2.688, 9.756], [-7.65, 7.961, 9.772], [-1.585, 7.983, 9.836], [-3.115, 8.868, 10.388], [-1.496, 6.182, 10.402], [-3.095, 3.574, 10.396], [-0.028, 3.527, 10.419], [-4.604, 6.203, 10.428], [1.541, 0.918, 10.438], [3.086, 3.534, 10.457], [-1.66, 4.422, 11.891], [0.042, 1.781, 11.994], [-4.513, 9.478, 12.04], [-0.071, 6.875, 12.182], [-4.108, 6.698, 12.285], [1.809, 4.118, 12.323], [-6.158, 6.895, 14.205], [-2.447, 3.221, 14.213], [-2.901, 5.904, 14.479], [0.085, 4.271, 14.543], [1.166, 1.577, 14.574], [3.176, 3.329, 14.604], [-4.004, 8.484, 14.65], [-0.475, 6.95, 14.922], [-3.456, 3.726, 16.813], [-0.528, 2.441, 16.933], [-2.179, 7.77, 16.939], [-5.208, 8.995, 16.862], [-1.245, 5.225, 16.873], [1.753, 3.704, 16.892], [-4.488, 6.365, 16.685], [-7.504, 7.74, 16.621], [0.254, 4.547, 19.156], [3.325, 3.005, 19.018], [-2.97, 5.599, 19.236], [-5.97, 7.192, 19.254], [-1.932, 3.019, 19.327], [0.937, 1.91, 19.18], [-0.744, 7.081, 19.176], [-3.519, 8.262, 19.331]]}, "structure_relaxed_in_r2scan": {"lattice_angstrom": [[4.614, 2.664, 0.0], [-7.689, 7.991, 0.0], [1.334, -2.443, 36.629]], "species": ["Cu", "Cu", "Cu", "Sc", "Sc", "Sc", "Cu", "Sc", "Cu", "Sc", "Sc", "Sc", "Si", "Sc", "Sc", "Cu", "Si", "Si", "Si", "Si", "Si", "Si", "Si", "C", "C", "C", "C", "C", "C", "C", "Si", "Si", "Si", "Si", "Si", "Si", "Si", "C", "C", "C", "C", "C", "C", "C", "Si", "Si", "Si", "Si", "Si", "Si", "Si", "C", "C", "C", "C", "C", "C", "C", "Si", "Si", "Si", "Si", "Si", "Si", "Si", "C", "C", "C", "C", "C", "C", "C", "Si", "Si", "Si", "Si", "Si", "Si", "Si", "C", "C", "C", "C", "C", "C", "C", "Si", "Si", "Si", "Si", "Si", "Si", "Si", "C", "C", "C", "C", "C", "C", "C", "Si", "Si", "Si", "Si", "Si", "Si", "Si", "C", "C", "C", "C", "C", "C", "C", "Si", "Si", "Si", "Si", "Si", "Si", "Si", "C", "C", "C", "C", "C", "C", "C", "Si", "Si", "Si", "Si", "Si", "Si", "Si", "C", "C", "C", "C", "C", "C", "C", "Sc", "Sc", "Sc", "Sc", "Si", "Cu", "Sc", "Cu", "Sc", "Sc", "Cu", "Sc", "Cu", "Cu", "Sc", "Sc", "Sc", "Sc", "Cu", "Cu", "Cu", "Cu", "Sc", "Sc", "Sc", "Sc", "Cu", "Cu", "Cu", "Cu"], "cartesian_positions_angstrom": [[-2.313, 7.302, -14.777], [-5.753, 8.977, -15.321], [0.148, 6.209, -14.845], [-1.893, 4.545, -15.206], [1.407, 3.729, -15.161], [-3.255, 9.848, -14.994], [-0.656, 1.93, -14.836], [-4.778, 6.283, -15.138], [-3.912, 8.006, -12.856], [-1.423, 6.254, -12.526], [-2.96, 3.258, -12.551], [-6.277, 8.883, -12.575], [-1.653, 8.895, -12.77], [3.169, 3.271, -12.406], [-0.027, 3.481, -12.48], [-3.901, 5.54, -12.861], [0.008, 5.299, -10.398], [-1.522, 2.596, -10.368], [1.531, 2.611, -10.347], [-4.536, 8.017, -10.455], [-3.14, 5.317, -10.49], [-7.624, 7.972, -10.326], [-1.536, 8.108, -10.398], [-0.001, 3.527, -9.756], [-1.553, 6.248, -9.884], [3.088, 3.5, -9.739], [-3.068, 3.538, -9.792], [-6.098, 8.85, -9.721], [-4.597, 6.247, -9.752], [-3.057, 8.886, -9.692], [0.006, 3.543, -7.87], [3.085, 3.528, -7.857], [-3.07, 3.548, -7.898], [-6.127, 8.859, -7.846], [-1.542, 6.227, -7.931], [-4.605, 6.222, -7.878], [-3.066, 8.874, -7.837], [-1.534, 4.447, -7.283], [1.546, 4.436, -7.258], [0.01, 1.767, -7.249], [0.001, 7.097, -7.279], [3.085, 1.767, -7.217], [-6.139, 7.094, -7.22], [-3.064, 7.094, -7.245], [0.005, 1.773, -5.352], [-6.144, 7.098, -5.341], [-4.61, 9.764, -5.337], [0.0, 7.098, -5.37], [-3.068, 7.095, -5.354], [1.542, 4.44, -5.36], [-1.536, 4.444, -5.371], [1.54, 0.885, -4.712], [-4.607, 6.208, -4.72], [-3.071, 8.872, -4.715], [-3.072, 3.552, -4.731], [-1.532, 6.212, -4.724], [3.078, 3.552, -4.718], [0.001, 3.553, -4.728], [1.538, 0.888, -2.832], [-4.614, 6.215, -2.832], [-3.076, 8.879, -2.832], [-3.076, 3.552, -2.832], [-1.538, 6.215, -2.832], [3.076, 3.552, -2.832], [0.0, 3.552, -2.832], [-4.614, 7.991, -2.209], [-3.076, 5.327, -2.209], [-1.538, 7.991, -2.209], [-1.538, 2.664, -2.209], [0.0, 5.327, -2.209], [0.0, 0.0, -2.209], [1.538, 2.664, -2.209], [-4.614, 7.991, -0.315], [-3.076, 5.327, -0.315], [-1.538, 7.991, -0.315], [-1.538, 2.664, -0.315], [0.0, 5.327, -0.315], [0.0, 0.0, -0.315], [1.538, 2.664, -0.315], [1.538, 0.888, 0.315], [-4.614, 6.215, 0.315], [-3.076, 8.879, 0.315], [-3.076, 3.552, 0.315], [-1.538, 6.215, 0.315], [3.076, 3.552, 0.315], [0.0, 3.552, 0.315], [1.538, 0.888, 2.203], [-4.614, 6.215, 2.203], [-3.076, 8.879, 2.203], [-3.076, 3.552, 2.203], [-1.538, 6.215, 2.203], [3.076, 3.552, 2.203], [0.0, 3.552, 2.203], [0.0, 1.776, 2.826], [-6.152, 7.103, 2.826], [-4.614, 9.767, 2.826], [0.0, 7.103, 2.826], [-3.076, 7.103, 2.826], [1.538, 4.44, 2.826], [-1.538, 4.44, 2.826], [-0.001, 1.776, 4.719], [-6.155, 7.105, 4.723], [-4.613, 9.767, 4.724], [-0.001, 7.107, 4.718], [-3.078, 7.106, 4.724], [1.537, 4.44, 4.719], [-1.538, 4.444, 4.72], [1.536, 0.892, 5.354], [-4.618, 6.217, 5.352], [-3.076, 8.88, 5.365], [-3.075, 3.554, 5.346], [-1.536, 6.221, 5.353], [3.074, 3.553, 5.352], [-0.002, 3.551, 5.349], [-3.078, 3.557, 7.23], [3.075, 3.554, 7.239], [-4.627, 6.218, 7.24], [0.001, 3.552, 7.234], [1.532, 0.895, 7.244], [-1.533, 6.229, 7.244], [-3.076, 8.881, 7.266], [-3.075, 5.338, 7.838], [0.006, 5.322, 7.843], [-4.63, 7.99, 7.861], [-1.544, 2.666, 7.86], [1.536, 2.675, 7.869], [-0.004, 0.016, 7.868], [-1.533, 7.994, 7.901], [-3.086, 5.365, 9.717], [0.013, 5.319, 9.728], [-1.581, 2.634, 9.75], [-4.639, 7.98, 9.756], [1.543, 2.682, 9.768], [-7.664, 7.963, 9.772], [-1.589, 7.992, 9.834], [-3.118, 8.883, 10.375], [-1.51, 6.182, 10.396], [-3.111, 3.584, 10.386], [-0.034, 3.54, 10.428], [-4.605, 6.211, 10.434], [1.535, 0.921, 10.436], [3.077, 3.544, 10.453], [-1.691, 4.41, 11.88], [0.04, 1.754, 12.008], [-4.491, 9.434, 12.094], [-0.124, 6.898, 12.189], [-4.107, 6.693, 12.327], [1.914, 4.007, 12.403], [-6.189, 6.845, 14.211], [-2.316, 3.152, 14.195], [-2.86, 5.782, 14.508], [0.162, 4.293, 14.577], [1.206, 1.504, 14.48], [3.211, 3.222, 14.666], [-3.986, 8.371, 14.672], [-0.484, 6.887, 14.904], [-3.47, 3.765, 16.863], [-0.48, 2.377, 16.859], [-2.191, 7.678, 16.922], [-5.143, 9.055, 16.841], [-1.112, 5.075, 16.98], [1.694, 3.823, 17.056], [-4.62, 6.42, 16.537], [-7.325, 7.655, 16.637], [0.231, 4.493, 19.352], [3.388, 2.959, 19.032], [-2.869, 5.658, 19.149], [-5.899, 7.172, 19.187], [-1.924, 2.957, 19.034], [0.916, 1.879, 19.081], [-0.68, 7.166, 19.233], [-3.377, 8.268, 19.509]]}}, {"contact_face": "(111)", "contact_strains_percent": [2.6, 2.6], "area_angstrom2": 57.4, "formula": "C59Cu20Sc20Si57", "electron_barrier_eV": 1.25, "hole_barrier_eV": 1.88, "interface_energy_J_per_m2": 1.31, "rough_electron_barrier_at_the_opposite_face_eV": 0.93, "k_mesh": [4, 4, 1], "largest_force_eV_per_angstrom": 0.098, "relaxation_settled": true, "thickest_mixed_layer_angstrom": 0.1, "contact_atoms": 40, "contact_atoms_over_3.6_angstrom_from_the_semiconductors": 21, "structure_from_the_learned_potential": {"lattice_angstrom": [[6.152, 5.327, 0.0], [-7.689, 2.664, 0.0], [3.088, -1.861, 32.596]], "species": ["Sc", "Sc", "Sc", "Cu", "Cu", "Cu", "Sc", "Sc", "Sc", "C", "C", "C", "Si", "Cu", "Cu", "Si", "Si", "Si", "Si", "C", "C", "C", "Si", "Si", "C", "C", "Si", "C", "C", "Si", "Si", "Si", "Si", "Si", "Si", "Si", "C", "C", "C", "C", "C", "C", "C", "Si", "Si", "Si", "Si", "Si", "Si", "Si", "C", "C", "C", "C", "C", "C", "C", "Si", "Si", "Si", "Si", "Si", "Si", "Si", "C", "C", "C", "C", "C", "C", "C", "Si", "Si", "Si", "Si", "Si", "Si", "Si", "C", "C", "C", "C", "C", "C", "C", "Si", "Si", "Si", "Si", "Si", "Si", "Si", "C", "C", "C", "C", "C", "C", "C", "Si", "Si", "Si", "Si", "Si", "Si", "Si", "C", "C", "C", "C", "C", "C", "C", "Si", "Si", "Si", "Si", "Si", "Si", "Si", "C", "C", "C", "C", "C", "C", "C", "Sc", "Sc", "Sc", "Cu", "Cu", "Cu", "Sc", "Sc", "Cu", "Cu", "Cu", "Sc", "Sc", "Sc", "Cu", "Cu", "Cu", "Sc", "Sc", "Sc", "Cu", "Cu", "Cu", "Sc", "Sc", "Sc", "Cu", "Cu", "Cu"], "cartesian_positions_angstrom": [[-0.581, 4.334, -12.189], [-5.242, 3.777, -12.075], [4.273, 5.412, -12.125], [-3.041, 5.394, -11.741], [1.498, 6.249, -11.608], [-0.05, 1.856, -10.94], [-0.647, 7.308, -10.166], [-2.746, 2.19, -10.105], [1.666, 3.879, -10.154], [-1.267, 0.585, -9.86], [-5.985, 3.988, -9.858], [-0.518, 3.591, -9.8], [-1.867, 4.879, -9.838], [-4.112, 4.502, -9.65], [4.255, 4.111, -9.733], [1.535, 6.217, -8.092], [-6.142, 3.68, -7.975], [-1.434, 0.823, -7.972], [-0.115, 3.519, -7.927], [1.497, 4.428, -7.388], [-0.0, 7.148, -7.407], [-3.04, 1.752, -7.403], [-1.57, 6.163, -7.754], [-3.068, 3.611, -7.739], [0.001, 1.783, -7.256], [4.622, 4.447, -7.171], [3.111, 3.535, -7.787], [-4.628, 4.442, -7.16], [-1.526, 4.426, -7.107], [0.001, 1.778, -5.366], [1.526, 4.44, -5.405], [-4.622, 4.438, -5.298], [4.615, 4.45, -5.304], [-3.069, 1.766, -5.408], [-1.528, 4.434, -5.27], [0.005, 7.119, -5.41], [-6.162, 3.543, -4.731], [3.064, 3.563, -4.725], [-3.079, 3.534, -4.718], [-1.522, 6.228, -4.72], [-1.542, 0.902, -4.733], [0.02, 3.547, -4.721], [1.537, 6.217, -4.789], [-6.152, 3.552, -2.832], [3.076, 3.552, -2.832], [-3.076, 3.552, -2.832], [-1.538, 6.215, -2.832], [-1.538, 0.888, -2.832], [0.0, 3.552, -2.832], [1.538, 6.215, -2.832], [-4.614, 2.664, -2.209], [-3.076, 5.327, -2.209], [-1.538, 2.664, -2.209], [0.0, 5.327, -2.209], [0.0, 0.0, -2.209], [1.538, 2.664, -2.209], [3.076, 5.327, -2.209], [-4.614, 2.664, -0.315], [-3.076, 5.327, -0.315], [-1.538, 2.664, -0.315], [0.0, 5.327, -0.315], [0.0, 0.0, -0.315], [1.538, 2.664, -0.315], [3.076, 5.327, -0.315], [-6.152, 3.552, 0.315], [3.076, 3.552, 0.315], [-3.076, 3.552, 0.315], [-1.538, 6.215, 0.315], [-1.538, 0.888, 0.315], [0.0, 3.552, 0.315], [1.538, 6.215, 0.315], [-6.152, 3.552, 2.203], [3.076, 3.552, 2.203], [-3.076, 3.552, 2.203], [-1.538, 6.215, 2.203], [-1.538, 0.888, 2.203], [0.0, 3.552, 2.203], [1.538, 6.215, 2.203], [0.0, 1.776, 2.826], [1.538, 4.44, 2.826], [-4.614, 4.44, 2.826], [4.614, 4.44, 2.826], [-3.076, 1.776, 2.826], [-1.538, 4.44, 2.826], [0.0, 7.103, 2.826], [0.001, 1.774, 4.719], [1.538, 4.44, 4.719], [-4.614, 4.439, 4.721], [4.614, 4.439, 4.72], [-3.076, 1.776, 4.721], [-1.539, 4.439, 4.719], [0.0, 7.102, 4.721], [-6.152, 3.55, 5.356], [3.075, 3.552, 5.356], [-3.076, 3.551, 5.356], [-1.539, 6.213, 5.356], [-1.537, 0.887, 5.356], [-0.0, 3.551, 5.351], [1.538, 6.214, 5.356], [-0.001, 3.549, 7.227], [-1.543, 6.21, 7.238], [3.075, 3.554, 7.238], [-1.534, 0.883, 7.238], [-6.15, 3.542, 7.239], [1.542, 6.217, 7.24], [-3.083, 3.551, 7.239], [0.001, 5.318, 7.858], [-1.534, 2.665, 7.857], [1.531, 2.662, 7.857], [-1.536, 7.983, 7.87], [3.078, 5.329, 7.871], [-3.082, 5.325, 7.87], [-4.614, 2.661, 7.87], [-0.006, 5.346, 9.737], [1.56, 2.655, 9.736], [-1.552, 2.644, 9.737], [-1.525, 7.938, 9.764], [-3.125, 5.339, 9.763], [3.115, 5.361, 9.766], [-4.613, 2.661, 9.773], [-1.569, 6.168, 10.405], [-1.483, 0.88, 10.405], [3.054, 3.597, 10.404], [-6.135, 3.534, 10.413], [1.542, 6.234, 10.415], [-3.096, 3.542, 10.416], [0.001, 3.548, 10.454], [1.489, 4.632, 11.985], [-1.68, 4.289, 11.987], [0.208, 1.717, 11.991], [-0.63, 6.76, 12.152], [-2.454, 1.383, 12.16], [-4.583, 5.142, 12.148], [-4.605, 2.649, 12.866], [4.616, 4.429, 12.899], [-3.004, 4.586, 14.19], [2.418, 5.617, 14.186], [0.597, 0.41, 14.189], [-0.421, 5.965, 14.787], [2.314, 2.689, 14.78], [-1.884, 1.957, 14.798], [0.008, 3.541, 15.8], [-4.609, 2.649, 15.643], [4.62, 4.428, 15.639], [0.539, 0.776, 16.759], [2.132, 5.371, 16.748], [-2.66, 4.467, 16.757], [-0.509, 6.176, 17.642], [2.531, 2.677, 17.625], [-2.033, 1.767, 17.662], [-0.021, 3.539, 18.351], [-4.6, 2.636, 18.522], [4.629, 4.43, 18.529], [0.348, 0.884, 19.584], [2.125, 5.155, 19.542], [-2.422, 4.55, 19.584]]}, "structure_relaxed_in_r2scan": {"lattice_angstrom": [[6.152, 5.327, 0.0], [-7.689, 2.664, 0.0], [3.08, -1.816, 32.585]], "species": ["Sc", "Sc", "Sc", "Cu", "Cu", "Cu", "Sc", "Sc", "Sc", "C", "C", "C", "Si", "Cu", "Cu", "Si", "Si", "Si", "Si", "C", "C", "C", "Si", "Si", "C", "C", "Si", "C", "C", "Si", "Si", "Si", "Si", "Si", "Si", "Si", "C", "C", "C", "C", "C", "C", "C", "Si", "Si", "Si", "Si", "Si", "Si", "Si", "C", "C", "C", "C", "C", "C", "C", "Si", "Si", "Si", "Si", "Si", "Si", "Si", "C", "C", "C", "C", "C", "C", "C", "Si", "Si", "Si", "Si", "Si", "Si", "Si", "C", "C", "C", "C", "C", "C", "C", "Si", "Si", "Si", "Si", "Si", "Si", "Si", "C", "C", "C", "C", "C", "C", "C", "Si", "Si", "Si", "Si", "Si", "Si", "Si", "C", "C", "C", "C", "C", "C", "C", "Si", "Si", "Si", "Si", "Si", "Si", "Si", "C", "C", "C", "C", "C", "C", "C", "Sc", "Sc", "Sc", "Cu", "Cu", "Cu", "Sc", "Sc", "Cu", "Cu", "Cu", "Sc", "Sc", "Sc", "Cu", "Cu", "Cu", "Sc", "Sc", "Sc", "Cu", "Cu", "Cu", "Sc", "Sc", "Sc", "Cu", "Cu", "Cu"], "cartesian_positions_angstrom": [[-0.562, 4.262, -12.188], [-5.268, 3.748, -12.074], [4.307, 5.444, -12.169], [-3.018, 5.327, -11.773], [1.51, 6.218, -11.597], [-0.055, 1.843, -10.874], [-0.645, 7.301, -10.161], [-2.735, 2.154, -10.115], [1.682, 3.82, -10.172], [-1.255, 0.553, -9.842], [-5.992, 3.991, -9.848], [-0.524, 3.607, -9.807], [-1.873, 4.87, -9.861], [-4.088, 4.441, -9.73], [4.219, 4.092, -9.849], [1.537, 6.213, -8.074], [-6.138, 3.687, -7.978], [-1.431, 0.811, -7.975], [-0.116, 3.526, -7.93], [1.501, 4.423, -7.374], [0.003, 7.147, -7.387], [-3.036, 1.755, -7.388], [-1.564, 6.169, -7.773], [-3.092, 3.604, -7.765], [-0.002, 1.787, -7.26], [4.632, 4.443, -7.163], [3.128, 3.546, -7.824], [-4.631, 4.455, -7.151], [-1.539, 4.427, -7.122], [-0.001, 1.779, -5.37], [1.525, 4.436, -5.406], [-4.624, 4.444, -5.299], [4.617, 4.446, -5.305], [-3.065, 1.766, -5.408], [-1.533, 4.435, -5.282], [0.004, 7.12, -5.406], [-6.162, 3.546, -4.723], [3.065, 3.565, -4.715], [-3.081, 3.537, -4.713], [-1.523, 6.224, -4.712], [-1.54, 0.9, -4.726], [0.012, 3.548, -4.717], [1.538, 6.217, -4.784], [-6.152, 3.552, -2.832], [3.076, 3.552, -2.832], [-3.076, 3.552, -2.832], [-1.538, 6.215, -2.832], [-1.538, 0.888, -2.832], [0.0, 3.552, -2.832], [1.538, 6.215, -2.832], [-4.614, 2.664, -2.209], [-3.076, 5.327, -2.209], [-1.538, 2.664, -2.209], [0.0, 5.327, -2.209], [0.0, 0.0, -2.209], [1.538, 2.664, -2.209], [3.076, 5.327, -2.209], [-4.614, 2.664, -0.315], [-3.076, 5.327, -0.315], [-1.538, 2.664, -0.315], [0.0, 5.327, -0.315], [0.0, 0.0, -0.315], [1.538, 2.664, -0.315], [3.076, 5.327, -0.315], [-6.152, 3.552, 0.315], [3.076, 3.552, 0.315], [-3.076, 3.552, 0.315], [-1.538, 6.215, 0.315], [-1.538, 0.888, 0.315], [0.0, 3.552, 0.315], [1.538, 6.215, 0.315], [-6.152, 3.552, 2.203], [3.076, 3.552, 2.203], [-3.076, 3.552, 2.203], [-1.538, 6.215, 2.203], [-1.538, 0.888, 2.203], [0.0, 3.552, 2.203], [1.538, 6.215, 2.203], [0.0, 1.776, 2.826], [1.538, 4.44, 2.826], [-4.614, 4.44, 2.826], [4.614, 4.44, 2.826], [-3.076, 1.776, 2.826], [-1.538, 4.44, 2.826], [0.0, 7.103, 2.826], [0.001, 1.775, 4.72], [1.538, 4.44, 4.72], [-4.614, 4.439, 4.722], [4.614, 4.439, 4.721], [-3.076, 1.776, 4.722], [-1.539, 4.439, 4.72], [0.0, 7.103, 4.722], [-6.152, 3.552, 5.352], [3.075, 3.552, 5.353], [-3.075, 3.551, 5.352], [-1.538, 6.213, 5.353], [-1.536, 0.887, 5.353], [-0.0, 3.551, 5.348], [1.538, 6.214, 5.353], [0.001, 3.55, 7.233], [-1.544, 6.212, 7.241], [3.076, 3.557, 7.242], [-1.532, 0.882, 7.242], [-6.15, 3.544, 7.242], [1.543, 6.218, 7.243], [-3.082, 3.552, 7.242], [0.0, 5.319, 7.858], [-1.532, 2.666, 7.856], [1.532, 2.665, 7.858], [-1.534, 7.983, 7.867], [3.08, 5.331, 7.868], [-3.082, 5.328, 7.867], [-4.614, 2.662, 7.858], [-0.016, 5.348, 9.747], [1.564, 2.663, 9.748], [-1.548, 2.634, 9.744], [-1.528, 7.936, 9.773], [-3.127, 5.344, 9.77], [3.119, 5.36, 9.773], [-4.614, 2.662, 9.759], [-1.568, 6.171, 10.408], [-1.484, 0.882, 10.404], [3.054, 3.595, 10.41], [-6.129, 3.536, 10.401], [1.54, 6.239, 10.399], [-3.098, 3.537, 10.394], [0.0, 3.549, 10.464], [1.484, 4.677, 11.989], [-1.725, 4.262, 11.983], [0.244, 1.692, 12.008], [-0.638, 6.703, 12.199], [-2.403, 1.411, 12.2], [-4.633, 5.176, 12.193], [-4.598, 2.645, 12.781], [4.611, 4.421, 12.934], [-2.988, 4.594, 14.208], [2.422, 5.592, 14.216], [0.597, 0.417, 14.223], [-0.421, 5.947, 14.794], [2.327, 2.691, 14.802], [-1.885, 1.946, 14.81], [0.02, 3.523, 15.78], [-4.62, 2.641, 15.603], [4.614, 4.443, 15.653], [0.565, 0.796, 16.804], [2.114, 5.378, 16.79], [-2.676, 4.457, 16.79], [-0.525, 6.192, 17.608], [2.518, 2.726, 17.613], [-2.009, 1.74, 17.629], [-0.049, 3.568, 18.333], [-4.579, 2.653, 18.522], [4.628, 4.425, 18.549], [0.276, 0.97, 19.61], [2.127, 5.041, 19.566], [-2.343, 4.615, 19.642]]}}, {"contact_face": "(111)", "contact_strains_percent": [0.8, 0.8], "area_angstrom2": 73.7, "formula": "C67Cu24Sc27Si70", "electron_barrier_eV": 2.34, "hole_barrier_eV": 0.8, "interface_energy_J_per_m2": 1.5, "rough_electron_barrier_at_the_opposite_face_eV": 1.1, "k_mesh": [4, 4, 1], "largest_force_eV_per_angstrom": 0.089, "relaxation_settled": true, "thickest_mixed_layer_angstrom": 0.0, "contact_atoms": 51, "contact_atoms_over_3.6_angstrom_from_the_semiconductors": 28, "structure_from_the_learned_potential": {"lattice_angstrom": [[9.227, 0.0, 0.0], [4.614, 7.991, 0.0], [-2.559, -1.359, 31.807]], "species": ["Cu", "Cu", "Cu", "Cu", "Sc", "Sc", "Sc", "Sc", "Cu", "Cu", "Cu", "Cu", "Sc", "C", "Sc", "Sc", "C", "C", "Si", "C", "Sc", "Si", "Si", "Si", "Si", "C", "C", "Si", "C", "C", "C", "C", "C", "C", "Si", "Si", "C", "Si", "Si", "Si", "Si", "Si", "Si", "Si", "Si", "Si", "Si", "Si", "C", "C", "C", "C", "C", "C", "C", "C", "C", "Si", "Si", "Si", "Si", "Si", "Si", "Si", "Si", "Si", "C", "C", "C", "C", "C", "C", "C", "C", "C", "Si", "Si", "Si", "Si", "Si", "Si", "Si", "Si", "Si", "C", "C", "C", "C", "C", "C", "C", "C", "C", "Si", "Si", "Si", "Si", "Si", "Si", "Si", "Si", "Si", "C", "C", "C", "C", "C", "C", "C", "C", "C", "Si", "Si", "Si", "Si", "Si", "Si", "Si", "Si", "Si", "C", "C", "C", "C", "C", "C", "C", "C", "C", "Si", "Si", "Si", "Si", "Si", "Si", "Si", "Si", "Si", "C", "C", "C", "C", "C", "C", "C", "C", "C", "Si", "Si", "Si", "Si", "Si", "Si", "Sc", "Sc", "Sc", "Cu", "Cu", "Cu", "Cu", "Sc", "Sc", "Sc", "Sc", "Cu", "Cu", "Cu", "Cu", "Sc", "Sc", "Sc", "Sc", "Cu", "Cu", "Cu", "Cu", "Sc", "Sc", "Sc", "Sc", "Cu", "Cu", "Cu", "Cu", "Sc", "Sc", "Sc", "Sc"], "cartesian_positions_angstrom": [[6.515, 0.902, -12.826], [1.756, 0.972, -12.999], [8.842, 5.032, -12.985], [3.806, 4.697, -12.962], [6.307, 3.748, -12.212], [13.443, 7.294, -11.937], [10.779, 3.493, -11.843], [8.741, 7.508, -11.603], [10.968, 6.074, -11.588], [3.939, 2.216, -11.427], [8.646, 2.004, -11.313], [6.37, 6.112, -10.327], [6.243, 1.651, -10.066], [6.228, 3.874, -9.948], [8.367, 4.56, -10.17], [4.117, 4.557, -10.112], [4.196, 0.906, -9.882], [9.768, 2.96, -9.831], [11.881, 7.183, -9.782], [4.517, 6.761, -9.692], [1.818, 0.906, -10.193], [6.182, 3.657, -8.036], [4.468, 0.902, -8.02], [9.373, 3.378, -7.973], [4.625, 6.348, -7.852], [6.091, 1.815, -7.43], [7.786, 4.427, -7.422], [10.797, 6.225, -7.83], [4.63, 4.502, -7.342], [6.191, 7.06, -7.15], [9.223, 7.134, -7.319], [9.171, 1.716, -7.172], [10.762, 4.432, -7.247], [3.052, 1.81, -7.188], [7.645, 0.812, -7.812], [7.678, 6.267, -8.011], [12.302, 7.094, -7.097], [3.048, 3.551, -7.89], [1.513, 0.854, -7.66], [6.132, 1.793, -5.429], [7.726, 4.441, -5.44], [9.224, 7.113, -5.386], [9.206, 1.763, -5.303], [10.765, 4.44, -5.35], [12.299, 7.101, -5.266], [3.074, 1.79, -5.32], [4.619, 4.455, -5.399], [6.171, 7.083, -5.297], [7.656, 0.901, -4.714], [9.228, 3.549, -4.734], [10.747, 6.214, -4.716], [1.536, 0.884, -4.7], [3.088, 3.57, -4.728], [4.62, 6.207, -4.702], [4.62, 0.895, -4.748], [6.167, 3.564, -4.794], [7.714, 6.198, -4.734], [7.69, 0.888, -2.832], [9.227, 3.552, -2.832], [10.765, 6.215, -2.832], [1.538, 0.888, -2.832], [3.076, 3.552, -2.832], [4.614, 6.215, -2.832], [4.614, 0.888, -2.832], [6.152, 3.552, -2.832], [7.69, 6.215, -2.832], [0.0, 0.0, -2.209], [1.538, 2.664, -2.209], [3.076, 5.327, -2.209], [3.076, 0.0, -2.209], [4.614, 2.664, -2.209], [6.152, 5.327, -2.209], [6.152, 0.0, -2.209], [7.69, 2.664, -2.209], [9.227, 5.327, -2.209], [0.0, 0.0, -0.315], [1.538, 2.664, -0.315], [3.076, 5.327, -0.315], [3.076, 0.0, -0.315], [4.614, 2.664, -0.315], [6.152, 5.327, -0.315], [6.152, 0.0, -0.315], [7.69, 2.664, -0.315], [9.227, 5.327, -0.315], [7.69, 0.888, 0.315], [9.227, 3.552, 0.315], [10.765, 6.215, 0.315], [1.538, 0.888, 0.315], [3.076, 3.552, 0.315], [4.614, 6.215, 0.315], [4.614, 0.888, 0.315], [6.152, 3.552, 0.315], [7.69, 6.215, 0.315], [7.69, 0.888, 2.203], [9.227, 3.552, 2.203], [10.765, 6.215, 2.203], [1.538, 0.888, 2.203], [3.076, 3.552, 2.203], [4.614, 6.215, 2.203], [4.614, 0.888, 2.203], [6.152, 3.552, 2.203], [7.69, 6.215, 2.203], [6.152, 1.776, 2.826], [7.69, 4.44, 2.826], [9.227, 7.103, 2.826], [9.227, 1.776, 2.826], [10.765, 4.44, 2.826], [12.303, 7.103, 2.826], [3.076, 1.776, 2.826], [4.614, 4.44, 2.826], [6.152, 7.103, 2.826], [6.151, 1.77, 4.726], [7.694, 4.442, 4.726], [9.216, 7.109, 4.718], [9.237, 1.77, 4.734], [10.765, 4.426, 4.718], [12.314, 7.109, 4.718], [3.065, 1.77, 4.735], [4.609, 4.441, 4.726], [6.151, 7.114, 4.735], [7.693, 0.893, 5.36], [9.224, 3.544, 5.36], [10.765, 6.214, 5.293], [1.537, 0.887, 5.39], [3.078, 3.544, 5.36], [4.62, 6.215, 5.36], [4.609, 0.892, 5.36], [6.152, 3.551, 5.341], [7.682, 6.215, 5.36], [10.765, 6.213, 7.146], [6.151, 3.55, 7.215], [4.62, 6.243, 7.267], [9.248, 3.528, 7.266], [7.682, 6.243, 7.266], [7.719, 0.876, 7.266], [3.053, 3.527, 7.267], [4.584, 0.875, 7.266], [1.537, 0.886, 7.346], [12.293, 5.33, 7.779], [10.765, 7.978, 7.779], [9.237, 5.33, 7.778], [6.151, 5.311, 7.889], [4.626, 2.667, 7.886], [7.676, 2.667, 7.891], [10.764, 2.67, 7.912], [13.833, 7.984, 7.914], [7.695, 7.984, 7.913], [10.772, 7.674, 9.642], [12.031, 5.482, 9.641], [9.507, 5.483, 9.637], [6.15, 4.995, 9.792], [4.898, 2.823, 9.786], [7.404, 2.82, 9.796], [10.757, 3.024, 10.135], [13.529, 7.803, 10.14], [8.007, 7.799, 10.138], [6.146, 6.4, 11.629], [8.626, 2.112, 11.64], [3.651, 2.112, 11.586], [10.763, 6.217, 11.715], [6.142, 1.071, 12.0], [4.004, 4.786, 11.999], [8.293, 4.788, 11.973], [1.541, 0.866, 12.637], [10.722, 3.619, 13.063], [8.55, 7.461, 13.094], [12.978, 7.525, 13.046], [6.199, 3.556, 13.406], [8.47, 2.224, 14.289], [10.811, 6.171, 14.234], [3.856, 2.254, 14.195], [6.129, 6.19, 14.284], [1.581, 0.926, 15.282], [3.891, 4.846, 15.138], [6.138, 0.887, 14.945], [8.442, 4.881, 14.854], [6.154, 3.486, 16.087], [8.503, 7.54, 15.968], [10.789, 3.565, 16.081], [13.058, 7.562, 16.022], [8.513, 2.163, 17.156], [10.839, 6.241, 17.045], [3.787, 2.212, 16.858], [6.126, 6.152, 17.076], [3.936, 4.952, 17.932], [1.589, 0.752, 17.877], [8.47, 4.926, 17.685], [6.088, 0.84, 17.855]]}, "structure_relaxed_in_r2scan": {"lattice_angstrom": [[9.227, 0.0, 0.0], [4.614, 7.991, 0.0], [-2.489, -1.324, 31.678]], "species": ["Cu", "Cu", "Cu", "Cu", "Sc", "Sc", "Sc", "Sc", "Cu", "Cu", "Cu", "Cu", "Sc", "C", "Sc", "Sc", "C", "C", "Si", "C", "Sc", "Si", "Si", "Si", "Si", "C", "C", "Si", "C", "C", "C", "C", "C", "C", "Si", "Si", "C", "Si", "Si", "Si", "Si", "Si", "Si", "Si", "Si", "Si", "Si", "Si", "C", "C", "C", "C", "C", "C", "C", "C", "C", "Si", "Si", "Si", "Si", "Si", "Si", "Si", "Si", "Si", "C", "C", "C", "C", "C", "C", "C", "C", "C", "Si", "Si", "Si", "Si", "Si", "Si", "Si", "Si", "Si", "C", "C", "C", "C", "C", "C", "C", "C", "C", "Si", "Si", "Si", "Si", "Si", "Si", "Si", "Si", "Si", "C", "C", "C", "C", "C", "C", "C", "C", "C", "Si", "Si", "Si", "Si", "Si", "Si", "Si", "Si", "Si", "C", "C", "C", "C", "C", "C", "C", "C", "C", "Si", "Si", "Si", "Si", "Si", "Si", "Si", "Si", "Si", "C", "C", "C", "C", "C", "C", "C", "C", "C", "Si", "Si", "Si", "Si", "Si", "Si", "Sc", "Sc", "Sc", "Cu", "Cu", "Cu", "Cu", "Sc", "Sc", "Sc", "Sc", "Cu", "Cu", "Cu", "Cu", "Sc", "Sc", "Sc", "Sc", "Cu", "Cu", "Cu", "Cu", "Sc", "Sc", "Sc", "Sc", "Cu", "Cu", "Cu", "Cu", "Sc", "Sc", "Sc", "Sc"], "cartesian_positions_angstrom": [[6.654, 0.834, -12.743], [1.688, 0.95, -13.011], [8.781, 5.088, -12.849], [3.696, 4.584, -12.83], [6.274, 3.712, -12.176], [13.444, 7.233, -11.981], [10.723, 3.5, -11.744], [8.657, 7.521, -11.578], [10.907, 6.079, -11.408], [3.86, 2.292, -11.214], [8.542, 1.964, -11.249], [6.366, 6.098, -10.443], [6.166, 1.631, -9.991], [6.19, 3.857, -9.938], [8.315, 4.542, -10.112], [4.122, 4.636, -10.071], [4.116, 0.854, -9.865], [9.683, 2.91, -9.836], [11.981, 7.255, -9.769], [4.584, 6.81, -9.709], [1.671, 0.841, -10.225], [6.175, 3.66, -8.036], [4.44, 0.883, -8.006], [9.365, 3.355, -7.976], [4.656, 6.376, -7.853], [6.089, 1.812, -7.441], [7.782, 4.412, -7.418], [10.808, 6.224, -7.846], [4.636, 4.524, -7.352], [6.208, 7.084, -7.159], [9.232, 7.121, -7.322], [9.184, 1.705, -7.166], [10.764, 4.424, -7.277], [3.068, 1.819, -7.166], [7.66, 0.825, -7.799], [7.682, 6.257, -7.993], [12.313, 7.094, -7.108], [3.062, 3.537, -7.919], [1.544, 0.878, -7.711], [6.13, 1.792, -5.421], [7.728, 4.435, -5.435], [9.229, 7.109, -5.387], [9.211, 1.761, -5.302], [10.768, 4.437, -5.363], [12.305, 7.1, -5.271], [3.083, 1.798, -5.316], [4.622, 4.467, -5.405], [6.179, 7.09, -5.303], [7.659, 0.899, -4.715], [9.234, 3.548, -4.734], [10.754, 6.211, -4.722], [1.543, 0.888, -4.7], [3.09, 3.576, -4.728], [4.626, 6.215, -4.702], [4.622, 0.891, -4.742], [6.164, 3.564, -4.795], [7.716, 6.198, -4.735], [7.69, 0.888, -2.832], [9.227, 3.552, -2.832], [10.765, 6.215, -2.832], [1.538, 0.888, -2.832], [3.076, 3.552, -2.832], [4.614, 6.215, -2.832], [4.614, 0.888, -2.832], [6.152, 3.552, -2.832], [7.69, 6.215, -2.832], [0.0, 0.0, -2.209], [1.538, 2.664, -2.209], [3.076, 5.327, -2.209], [3.076, 0.0, -2.209], [4.614, 2.664, -2.209], [6.152, 5.327, -2.209], [6.152, 0.0, -2.209], [7.69, 2.664, -2.209], [9.227, 5.327, -2.209], [0.0, 0.0, -0.315], [1.538, 2.664, -0.315], [3.076, 5.327, -0.315], [3.076, 0.0, -0.315], [4.614, 2.664, -0.315], [6.152, 5.327, -0.315], [6.152, 0.0, -0.315], [7.69, 2.664, -0.315], [9.227, 5.327, -0.315], [7.69, 0.888, 0.315], [9.227, 3.552, 0.315], [10.765, 6.215, 0.315], [1.538, 0.888, 0.315], [3.076, 3.552, 0.315], [4.614, 6.215, 0.315], [4.614, 0.888, 0.315], [6.152, 3.552, 0.315], [7.69, 6.215, 0.315], [7.69, 0.888, 2.203], [9.227, 3.552, 2.203], [10.765, 6.215, 2.203], [1.538, 0.888, 2.203], [3.076, 3.552, 2.203], [4.614, 6.215, 2.203], [4.614, 0.888, 2.203], [6.152, 3.552, 2.203], [7.69, 6.215, 2.203], [6.152, 1.776, 2.826], [7.69, 4.44, 2.826], [9.227, 7.103, 2.826], [9.227, 1.776, 2.826], [10.765, 4.44, 2.826], [12.303, 7.103, 2.826], [3.076, 1.776, 2.826], [4.614, 4.44, 2.826], [6.152, 7.103, 2.826], [6.151, 1.771, 4.728], [7.693, 4.441, 4.727], [9.215, 7.11, 4.719], [9.236, 1.77, 4.735], [10.765, 4.425, 4.719], [12.315, 7.109, 4.72], [3.065, 1.77, 4.736], [4.609, 4.442, 4.728], [6.151, 7.114, 4.735], [7.692, 0.893, 5.361], [9.222, 3.546, 5.358], [10.764, 6.215, 5.289], [1.536, 0.887, 5.385], [3.079, 3.545, 5.359], [4.62, 6.214, 5.361], [4.61, 0.894, 5.359], [6.151, 3.551, 5.337], [7.682, 6.214, 5.358], [10.764, 6.214, 7.136], [6.152, 3.552, 7.209], [4.621, 6.245, 7.27], [9.248, 3.528, 7.266], [7.68, 6.245, 7.265], [7.719, 0.878, 7.27], [3.051, 3.528, 7.267], [4.581, 0.878, 7.267], [1.535, 0.886, 7.344], [12.284, 5.336, 7.784], [10.763, 7.97, 7.785], [9.242, 5.335, 7.781], [6.152, 5.312, 7.892], [4.627, 2.672, 7.888], [7.675, 2.67, 7.892], [10.763, 2.669, 7.91], [13.833, 7.986, 7.916], [7.693, 7.986, 7.908], [10.73, 7.692, 9.639], [12.035, 5.442, 9.638], [9.476, 5.472, 9.638], [6.159, 4.992, 9.788], [4.9, 2.83, 9.778], [7.402, 2.831, 9.789], [10.729, 3.005, 10.121], [13.506, 7.804, 10.124], [7.972, 7.797, 10.115], [6.142, 6.453, 11.597], [8.642, 2.102, 11.619], [3.604, 2.094, 11.556], [10.78, 6.222, 11.617], [6.14, 1.138, 11.912], [4.06, 4.756, 11.903], [8.236, 4.759, 11.904], [1.523, 0.867, 12.628], [10.704, 3.603, 13.015], [8.523, 7.46, 13.037], [12.982, 7.524, 12.972], [6.203, 3.553, 13.409], [8.441, 2.216, 14.242], [10.793, 6.164, 14.185], [3.874, 2.243, 14.143], [6.144, 6.19, 14.223], [1.578, 0.949, 15.302], [3.923, 4.802, 15.075], [6.116, 0.866, 14.955], [8.438, 4.868, 14.812], [6.172, 3.517, 16.078], [8.498, 7.531, 15.984], [10.788, 3.576, 16.065], [13.086, 7.543, 15.942], [8.596, 2.132, 17.092], [10.822, 6.338, 17.001], [3.789, 2.202, 16.764], [6.112, 6.161, 17.051], [3.943, 4.939, 17.837], [1.605, 0.76, 17.905], [8.478, 4.895, 17.711], [6.143, 0.905, 17.788]]}}], "notes_on_the_results": {"notes": ["the search could add or remove atoms at the chemical potentials given, as if from a reservoir, and the interface energy includes what that gained; had the two crystals been their only source, with pure elements left over, the same cells would give 1.45 J/m², or less if those elements reacted in turn"]}, "run_times": ["structure search with the learned potential PET-MAD, 3 runs (156 to 188 atoms): 724 to 886 s each on 16 vCPUs (AMD EPYC).", "r²SCAN relaxation in our DFT code, 3 runs (156 to 188 atoms): 140 to 1,223 s each on 16 vCPUs (AMD EPYC, Intel Xeon).", "r²SCAN single point in our DFT code (172 atoms): 914 s on 16 vCPUs (AMD EPYC).", "r²SCAN single point in our DFT code, 2 runs (156 to 188 atoms): 114 to 260 s each on 16 vCPUs (AMD EPYC)."]}